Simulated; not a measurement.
{"formula": "KSi2N3", "space_group": "Cmc2_1", "property": "Bader charges", "method": {"name": "r²SCAN, with Bader's analysis of the density", "program": "our DFT code", "known_error": "In our tests on over 100 crystals, our DFT code's and VASP's mean charges of an element differed by 0.01 e in the median, and by about 0.3 e at most, in perchlorates, where our DFT code's match a calculation with all the electrons."}, "notes": ["Sites are numbered by element in the order of the structure's list, and are given only where an element's atoms differ by 0.05 e or more.", "A Bader charge is not an oxidation state: in a salt it's usually smaller, and in an alloy it also counts how the atoms share the space.", "Our own script averages the atoms' charges, and gives any maximum of the density on a bond between two like atoms of a non-metal or metalloid to those atoms.", "The remaining notes are on the crystal's structure and ground state.", "The gap in r²SCAN is typically 20 to 30% too narrow, by our tests."], "caution": "The crystal's structure or ground state is in some doubt; see the notes after the results.", "structure": {"cell": {"a": 9.486, "b": 5.659, "c": 5.002}, "sites": [["K", "4a", 0, 0.148, 0], ["Si", "8b", 0.1745, 0.3592, 0.4929], ["N", "4a", 0, 0.3289, 0.5055], ["N", "8b", 0.2385, 0.3811, 0.1578]], "relaxed_in": "r²SCAN", "starting_structure": "a calculated one from the Materials Project"}, "values": {"mean_charges_e": {"K": 0.77, "Si": 3.17, "N": -2.37}, "charges_of_unlike_sites_e": {"N1": -2.33, "N2": -2.38}, "mean_basin_volumes_Å3": {"K": 14.6, "Si": 3.3, "N": 15.3}}, "ground_state": {"method": "r²SCAN", "program": "our DFT code", "energy_above_hull_meV_per_atom": 21, "magnetic_order": "none"}, "notes_on_the_results": {"notes": ["The remaining notes are on the crystal's structure and ground state.", "The crystal lies 21 meV per atom above another structure of this formula, one built by analogy with a form of KSi₂P₃, in space group C2/c."]}, "run_times": {"this_property": ["Our DFT code, r²SCAN single point with Bader charges (12 atoms, 288 k-points): 34 s on 4 vCPUs (Intel Xeon)."]}}